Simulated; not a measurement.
{"subject": "Diffusion of one Cu adatom on Ru(0001) with W in a quarter of its top layer", "series": ["Adatoms on Ru(0001) with W in a quarter of its top layer, in which the adatom changes", "Cu adatoms on Ru(0001), with a solute in a quarter of its top layer, in which the solute changes"], "substrate": "The cell has Ru₆₀W₄ and one adatom, in 10.79 × 10.79 Å at 60°, and is 21.9 Å high. It was cut from the hcp crystal (a = 2.697 Å in r²SCAN+rVV10, and r²SCAN+rVV10's c/a of 1.577), with close-packed rows along x, and its lowest 32 atoms are held. The added element's arrangement is a chosen model, p(2×2), and wasn't compared with others, such as mixed, clustered or misfitted ones. The clean slab was relaxed in each semilocal method, also from one random shake, which found nothing lower by over 0.02 eV. No other reconstruction was tried, whatever the real face does.", "method": {"r²SCAN+rVV10": "Plane-wave PAW in the DFT code, with a cutoff of 450 eV (the middle of a smooth one), 3 × 3 k-points centred on Γ, Gaussian smearing of 0.15 eV extrapolated to zero, and a dipole correction. Sites and saddles were run without spin, unless a test of each found a lower magnetic state. Each site and saddle is converged to 0.03 eV/Å on DFT's own forces, and each saddle's DFT curvature along its path is negative or nearly zero, unless a doubt says otherwise. Forces had an SCF tolerance of 1e-6 eV an atom, which is looser than the default. Each energy had the default, and the program's search for lower electronic states.", "PBEsol": "Converged in the same way at its own lattice constant (-0.2%), with a cutoff of 420 eV. Its points began at r²SCAN+rVV10's, and it had no search of its own for other sites or paths.", "RPBE": "Converged in the same way at its own lattice constant (+1.4%), with a cutoff of 420 eV. Its points began at r²SCAN+rVV10's, and it had no search of its own for other sites or paths.", "search": "The learned potential PET-MAD-S v1.6.0, corrected to this case's 19 r²SCAN+rVV10 points, proposed the structures. From 9 unlike places it found 4 sites and traced 5 paths between sites, and 6 exchanges with one surface atom, of which DFT followed the lowest if it came within about 0.6 eV of the hops. Every energy here is DFT's, but which sites a saddle joins, and the stability of each point in other directions, rest on that corrected potential. An exchange that DFT didn't follow can still end far below the adatom's lowest site.", "left_out": "The energies have no zero-point or thermal part, and no spin–orbit coupling. The cell is neutral, and the surface has no defects but those named."}, "known_errors": ["No measurement on a strained, capped, alloyed or partly covered metal was compared. Against 87 measured barriers on flat faces, mostly of metals, r²SCAN+rVV10's median error is 26% (0.08 eV), more often too high than too low, which misses our mark of 20%. Between cases that share an adatom or a substrate and differ by over 0.1 eV, it has the right order in 169 of 186 pairs, with a mean error of 47% of the mean difference. The measurements have errors too, and those of different laboratories sometimes differ severalfold. On the 67 that all three have, the median errors are 25% in r²SCAN+rVV10, 26% in PBEsol and 19% in RPBE.", "Against 26 measured adsorption energies of metal atoms, nearly all on metals, r²SCAN+rVV10's median error is 26% (0.53 eV; always guessing the measured median gives 15%), and it binds too strongly in 21. That misses our mark of 10%.", "A harder search from other starts, begun on another potential, was made for 24 random cases of this sort. It changed none of 31 barriers by over 0.03 eV, and 2 more had a value in only one of the searches. Rearranged structures are only met by chance, and it met one over 0.1 eV below the usual search's lowest in 1 of those cases. In one its lowest site was 1.6 eV (20%) higher.", "In 15 random cases on flat metals, two more layers with a finer k-mesh and more vacuum changed barriers by a mean of 0.01 eV (2% of their mean size) and at most 0.03 eV, and adsorption energies by a mean of 0.04 eV (1% or less of their mean size) and at most 0.14 eV. In 1 case the larger cell gave no barrier. In one more the two cells' lowest sites were unlike structures, 2.8 eV apart.", "In 11 random cases on flat metals, a wider cell changed barriers by a mean of 0.01 eV (3% of their mean size) and at most 0.07 eV, and adsorption energies by a mean of 0.04 eV (1% of their mean size) and at most 0.11 eV. In one more the two cells' lowest sites were unlike structures, 1.1 eV apart."], "meanings": "An adsorption energy is from the clean slab and the free atom, and is negative where the atom binds. A barrier for hopping is the highest saddle on the lowest route that was found from the adatom's lowest site to a copy of it, less that site's energy. A structure counts as rearranged, and not as a site, if an atom of the slab has left its place, or if the adatom lies over 2 Å below where it would touch the slab from above (by covalent radii).", "energies_eV": {"barrier for hopping, in the easiest direction": {"r²SCAN+rVV10": 0.159, "PBEsol": 0.163, "RPBE": 0.128}, "adsorption energy": {"r²SCAN+rVV10": -3.771, "PBEsol": -3.733, "RPBE": -2.913}}, "agreement_between_methods": ["The barrier for hopping spans 0.035 eV among these 3 methods, or 23% of their mean size.", "The adsorption energy spans 0.858 eV among these 3 methods, or 25% of their mean size.", "They agree on the sign of each energy that more than one of them gives."], "rates_per_second": {"about": "At 25, 100, 250 and 400 °C, for crossing one copy of that saddle from the site that its barrier counts from, by transition-state theory with no tunnelling or recrossing. Every method takes r²SCAN+rVV10's prefactors, which treat the adatom alone, on a held slab, as a quantum harmonic oscillator. The prefactors haven't been checked against measurements, and an error of 0.1 eV in a barrier changes a rate 49-fold at 25 °C and 5.6-fold at 400 °C.", "hopping, in the easiest direction": {"prefactor": "2.0e12, 2.0e12, 2.0e12, 2.0e12 (from vibrations of 2.4, 2.7 and 5.8 THz at the site, and 3.2 and 5.9 THz across the saddle)", "note": "The barrier is under 3 kT from 250 °C in RPBE, and from 400 °C in r²SCAN+rVV10 and PBEsol. The motion is then no longer by separate hops, and the rate is only a scale.", "r²SCAN+rVV10": "4.1e9, 1.4e10, 5.8e10, 1.3e11", "PBEsol": "3.5e9, 1.2e10, 5.3e10, 1.2e11", "RPBE": "1.4e10, 3.7e10, 1.2e11, 2.2e11", "fastest_over_slowest": "3.9, 3, 2.2, 1.8"}}, "routes_in_r²SCAN+rVV10": {"barrier for hopping, in the easiest direction": "Routes of this height span the whole plane. On the corrected potential one of them has 4 moves, of 1.7, 1.7, 1.4 and 1.4 Å, and advances by (-2.7, 4.7) Å."}, "sites_and_saddles_in_r²SCAN+rVV10": {"lowest site": {"place": "an hcp hollow (above an atom of the second layer)", "nearest_neighbours_A": "2 Ru at 2.48, 1 W at 2.59", "height_over_the_clean_slab's_outermost_atom_A": 1.95, "most_displaced_atom_of_the_slab": "Ru, by 0.04 Å", "adatom's_Bader_charge_e": -0.01, "adatom's_Hirshfeld_moment_muB": 0.0, "change_in_the_work_function_eV": -0.35, "atoms_around_the_adatom_A": "Cu 0.00 0.00 0.00; Ru -1.27 -0.87 -1.95; Ru 0.12 1.54 -1.95; W 1.49 -0.86 -1.94; Ru -2.60 1.50 -1.94; Ru 0.10 -3.17 -1.94; Ru 2.80 1.50 -1.94; Ru 0.12 -0.07 -4.03"}, "saddle of the hop": {"energy_over_the_lowest_site_eV": 0.159, "place": "a bridge", "nearest_neighbours_A": "1 Ru at 2.41, 1 W at 2.50", "height_over_the_clean_slab's_outermost_atom_A": 2.01, "most_displaced_atom_of_the_slab": "Ru, by 0.06 Å", "adatom's_Bader_charge_e": -0.01, "adatom's_Hirshfeld_moment_muB": 0.0, "change_in_the_work_function_eV": -0.38, "adatom's_rough_share_of_the_motion_along_the_path": 0.99, "atoms_around_the_adatom_A": "Cu 0.00 0.00 0.00; Ru -1.31 0.05 -2.02; W 1.49 0.06 -2.01; Ru 0.08 -2.25 -1.97; Ru 0.10 2.38 -1.98; Ru -2.60 -2.27 -2.01; Ru -2.62 2.42 -2.01; Ru 2.80 -2.27 -2.01; Ru 0.10 0.84 -4.09; Ru 2.78 2.42 -2.00"}, "other site 1": {"energy_over_the_lowest_site_eV": 0.009, "place": "an hcp hollow (above an atom of the second layer)", "nearest_neighbours_A": "3 Ru at 2.51", "height_over_the_clean_slab's_outermost_atom_A": 1.96, "most_displaced_atom_of_the_slab": "Ru, by 0.02 Å", "adatom's_Bader_charge_e": 0.08, "adatom's_Hirshfeld_moment_muB": 0.0, "change_in_the_work_function_eV": -0.36, "atoms_around_the_adatom_A": "Cu 0.00 0.00 0.00; Ru 1.36 -0.78 -1.95; Ru -1.36 -0.78 -1.95; Ru 0.00 1.57 -1.95; W 0.00 -3.11 -1.96; W -2.69 1.55 -1.96; W 2.69 1.55 -1.96; Ru 0.00 0.00 -4.02"}, "other site 2": {"energy_over_the_lowest_site_eV": 0.019, "place": "an fcc hollow (above no atom of the second layer)", "nearest_neighbours_A": "2 Ru at 2.51, 1 Ru at 2.52", "height_over_the_clean_slab's_outermost_atom_A": 1.96, "most_displaced_atom_of_the_slab": "Ru, by 0.02 Å", "adatom's_Bader_charge_e": 0.07, "adatom's_Hirshfeld_moment_muB": 0.0, "change_in_the_work_function_eV": -0.35, "atoms_around_the_adatom_A": "Cu 0.00 0.00 0.00; Ru 1.38 0.79 -1.95; Ru 0.00 -1.59 -1.95; Ru -1.38 0.79 -1.95; W 2.69 -1.55 -1.96; W 0.00 3.10 -1.96; W -2.69 -1.55 -1.96"}}, "clean_surface": {"work_function_eV": {"r²SCAN+rVV10": 5.21, "PBEsol": 5.2, "RPBE": 4.87}, "top_layer's_d_band_centre_from_the_Fermi_level_eV": {"r²SCAN+rVV10": {"Ru": -1.48, "W": -0.19}}}, "free_atom": {"moment_muB": {"r²SCAN+rVV10": 1.0, "PBEsol": 1.0, "RPBE": 1.0}}, "run_times": ["r²SCAN+rVV10 relaxation of a bulk metal in the DFT code (2 atoms): 12 s on 8 vCPUs (AMD EPYC).", "r²SCAN+rVV10 relaxation of a clean slab (64 atoms): 611 s on 16 vCPUs (AMD EPYC).", "search for sites and paths on the learned potential PET-MAD-S v1.6.0 (65 atoms): 336 s on 8 vCPUs (AMD EPYC).", "r²SCAN+rVV10 single points that steer the search in the DFT code, 2 runs (65 atoms): 144 to 194 s each on 16 vCPUs (Intel Xeon).", "search for sites and paths on the learned potential PET-MAD-S v1.6.0, corrected to the DFT points so far, 3 runs (65 atoms): 163 to 661 s each on 8 vCPUs (AMD EPYC).", "r²SCAN+rVV10 points that settle a minimum, and its search for lower states, in the DFT code, 3 runs (65 atoms): 1,166 to 1,892 s each on 16 vCPUs (Intel Xeon, Intel Xeon Platinum 8488C).", "r²SCAN+rVV10 points that settle a saddle, and its search for lower states, in the DFT code, 2 runs (65 atoms): 1,065 to 1,952 s each on 16 vCPUs (AMD EPYC 9755, Intel Xeon).", "r²SCAN+rVV10 single point of a clean slab, with the search for lower states, in the DFT code (64 atoms): 986 s on 16 vCPUs (AMD EPYC).", "r²SCAN+rVV10 states of a free atom in the DFT code (1 atoms): 31 s on 8 vCPUs (AMD EPYC).", "r²SCAN+rVV10 single points for the adatom's vibrations in the DFT code, 2 runs (65 atoms): 276 to 388 s each on 16 vCPUs (AMD EPYC, Intel Xeon).", "PBEsol relaxation of a bulk metal in the DFT code (2 atoms): 8 s on 8 vCPUs (AMD EPYC).", "PBEsol relaxation of a clean slab, 2 runs (64 atoms): 49 to 287 s each on 16 vCPUs (AMD EPYC, Intel Xeon).", "PBEsol single point of a clean slab, with the search for lower states, in the DFT code (64 atoms): 275 s on 16 vCPUs (AMD EPYC).", "PBEsol states of a free atom in the DFT code (1 atoms): 11 s on 8 vCPUs (AMD EPYC).", "PBEsol points that settle a minimum, and its search for lower states, in the DFT code, 3 runs (65 atoms): 203 to 333 s each on 16 vCPUs (AMD EPYC, AMD EPYC 9755, Intel Xeon).", "PBEsol points that settle a saddle, and its search for lower states, in the DFT code, 2 runs (65 atoms): 155 to 445 s each on 16 vCPUs (AMD EPYC 9R45, Intel Xeon).", "RPBE relaxation of a bulk metal in the DFT code (2 atoms): 8 s on 8 vCPUs (AMD EPYC).", "RPBE relaxation of a clean slab, 2 runs (64 atoms): 21 to 443 s each on 16 vCPUs (AMD EPYC).", "RPBE single point of a clean slab, with the search for lower states, in the DFT code (64 atoms): 424 s on 16 vCPUs (AMD EPYC).", "RPBE states of a free atom in the DFT code (1 atoms): 11 s on 8 vCPUs (AMD EPYC).", "RPBE points that settle a minimum, and its search for lower states, in the DFT code, 3 runs (65 atoms): 250 to 555 s each on 16 vCPUs (AMD EPYC, Intel Xeon).", "RPBE points that settle a saddle, and its search for lower states, in the DFT code, 2 runs (65 atoms): 312 to 612 s each on 16 vCPUs (AMD EPYC, Intel Xeon)."]}